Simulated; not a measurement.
{"formula": "C3H14N2O11S2U", "space_group": "P-1", "property": "refractive index and optical absorption", "method": {"name": "r²SCAN+rVV10 by independent particles, moved to HSE06's gap, without excitons, local fields, phonons or spin–orbit coupling", "program": "dft", "known_error": "In our tests on 54 crystals with direct gaps over 1.2 eV, it missed the refractive index measured below the gap by 3% on average, while Abbe numbers were about a quarter too high, and absorption near the edge was often only half the measured."}, "notes": ["The onsets share the error of HSE06's gap.", "Coordinates of k are in the reciprocal axes of the conventional cell.", "The remaining notes are on the crystal's structure and ground state.", "Where empty 5f levels set the gap, that in r²SCAN+rVV10 can be far narrower than a hybrid functional's, and we haven't tested it against measurement.", "With spin–orbit coupling a gap in r²SCAN+rVV10 is usually too narrow, so it needn't be nearer the real one than the gap without."], "caution": "Some of these results are doubtful; see the notes after them.", "structure": {"cell": {"a": 7.299, "b": 7.277, "c": 11.662, "alpha": 92.9, "beta": 106.6, "gamma": 93.25}, "sites": [["N", "2i", 0.0993, 0.2165, 0.4087], ["N", "2i", 0.1106, 0.6986, 0.9171], ["H", "2i", 0.0225, 0.4361, 0.6535], ["H", "2i", 0.0241, 0.8029, 0.5651], ["H", "2i", 0.0141, 0.0582, 0.2451], ["H", "2i", -0.0187, 0.6722, 0.9354], ["H", "2i", 0.1241, 0.5676, 0.2493], ["H", "2i", 0.1172, 0.3754, 0.8006], ["H", "2i", 0.158, 0.8351, 0.9465], ["H", "2i", 0.1716, 0.3404, 0.4469], ["H", "2i", 0.1809, 0.1103, 0.4447], ["H", "2i", 0.208, 0.6138, 0.9647], ["H", "2i", 0.1995, 0.2338, 0.259], ["H", "2i", 0.223, 0.7042, 0.7719], ["H", "2i", 0.4334, 0.507, 0.6664], ["H", "2i", 0.4428, 0.4663, 0.1928], ["U", "2i", 0.4898, 0.122, 0.7534], ["C", "2i", 0.0207, 0.4667, 0.7456], ["C", "2i", 0.0626, 0.2011, 0.2761], ["C", "2i", 0.0836, 0.6671, 0.7849], ["O", "2i", 0.1868, 0.0734, 0.9576], ["O", "2i", 0.1947, 0.8655, 0.4743], ["O", "2i", 0.2364, 0.0922, 0.6943], ["O", "2i", 0.2575, 0.8425, 0.1863], ["O", "2i", 0.2763, 0.3716, 0.0654], ["O", "2i", 0.3161, 0.5689, 0.5247], ["O", "2i", 0.4595, 0.2629, 0.9359], ["O", "2i", 0.4863, 0.125, 0.1203], ["O", "2i", 0.4888, 0.7851, 0.4329], ["O", "2i", 0.4662, 0.452, 0.7443], ["O", "2i", 0.4896, 0.8423, 0.6361], ["S", "2i", 0.3466, 0.2048, 0.0181], ["S", "2i", 0.3669, 0.7647, 0.5152]], "relaxed_in": "r²SCAN+rVV10", "starting_structure": "a measured one from the Crystallography Open Database"}, "values": {"refractive_index_at_long_wavelengths": 1.65, "electronic_permittivity": 2.74, "refractive_index_at_589_nm": 1.67, "refractive_index_at_589_nm_by_polarisation": {"at 17° from b": 1.64, "at 22° from c": 1.67, "at 37° from a": 1.71}, "birefringence_at_long_wavelengths": 0.065, "birefringence_at_589_nm": 0.063, "abbe_number": 46, "onset_of_direct_absorption_at_1_per_μm_eV": 4.49, "onset_above_band_gap_eV": 0.04, "onset_of_direct_absorption_at_10_per_μm_eV": 4.66, "direct_absorption_at_589_nm_per_μm": 0, "efficiency_of_an_ideal_solar_cell_0.5_μm_thick_by_direct_absorption_percent": 0.0}, "ground_state": {"method": "r²SCAN+rVV10", "program": "dft", "energy_above_hull_meV_per_atom": 71, "magnetic_order": "none"}, "notes_on_the_results": {"notes": ["Every transition is moved up by 1.79 eV, which makes the least direct gap 4.45 eV, as in HSE06. That is also its band gap.", "The transition across r²SCAN+rVV10's least direct gap, at the zone-boundary point k = (0.5, 0, 0), is forbidden or nearly so: its Kane energy 2|p|²/m is under 0.01 eV. No transition at that point up to 3.0 eV higher has a mean Kane energy of 1 eV.", "Some polarisation reaches 1 per μm at 4.47 eV, and at 4.68 eV all of them do, a spread of 0.21 eV. The first polarisation lies at 9° from b and the last nearly perpendicular to the bc plane, 89° apart.", "Up to 11 eV, the mean ε₂, smoothed by 0.1 eV, has peaks of 1.4 at 4.8 eV, 0.49 at 6.5 eV, 1.2 at 8.6 eV and 1.2 at 10.0 eV.", "Local fields would lower the index and the absorption most for light polarised perpendicular to its chains. With an empty 5f shell, the real absorption can begin far under HSE06's gap. UO₃'s begins about 1 eV under it (Wei et al., Chem. Sci. 16, 6744, 2025), and uranyl salts absorb from 2.5 eV (Skrodzki et al., Sci. Rep. 8, 11629, 2018), though our HSE06 gives UO₂F₂ a gap of 5.0 eV. If p, d or f levels of uranium form a band edge, spin–orbit coupling mixes them, which can brighten a weak or forbidden transition, though not one that parity forbids, and can shrink the spread between polarisations. r²SCAN+rVV10 misplaces the f levels of uranium, so the transitions from or to them are unreliable.", "Spin–orbit coupling, which is left out, narrows the least direct gap by 0.27 eV, and may move the onsets by as much.", "A uranyl group also absorbs light from about 2.5 eV (Skrodzki et al., 2018, Sci. Rep. 8, 11629), by an excitation within the group, which a band gap leaves out."]}, "run_times": {"this_property": ["HSE06 single point with band energies (66 atoms, 24 k-points, bands at 4 k-points): 10 min on 32 vCPUs (AMD EPYC).", "r²SCAN+rVV10 single point with independent-particle optics (66 atoms, 36 k-points, 18-point k-mesh for the optics, 302 bands, k·p interpolation between the k-points): 59 s on 16 vCPUs (AMD EPYC).", "r²SCAN+rVV10 single point with independent-particle optics (66 atoms, 36 k-points, 1 k-point for the optics, 114 empty bands): 55 s on 16 vCPUs (AMD EPYC).", "Together these used 6.1 vCPU-hours."]}}